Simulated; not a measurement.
{"formula": "MgGaON", "space_group": "Pca2_1", "property": "spin–orbit splittings at the band edges", "method": {"name": "r²SCAN with spin–orbit coupling", "program": "dft", "known_error": "In our tests on 11 semiconductors with no atom heavier than tellurium, r²SCAN's split-off energies were typically 5% under the measured ones (in Carrier and Wei, arXiv:cond-mat/0403409), while its gaps are usually too narrow, and its spin splittings have had only one test against measurement (Sakano et al., arXiv:1205.3005)."}, "notes": ["The bands, and so the gap, were made self-consistent with spin–orbit coupling, with no atom moved.", "Coordinates of k are in the reciprocal axes of the conventional cell.", "The remaining notes are on the crystal's structure and ground state.", "The gap in r²SCAN is typically 20 to 30% too narrow, by our tests."], "values": {"r²SCAN_gap_without_the_coupling_eV": 2.64, "r²SCAN_gap_with_the_coupling_eV": 2.64, "valence_top_at": "zone-boundary point k = (0, 0.5, 0)", "conduction_bottom_at": "Γ", "valence_spin_splitting_meV": 0, "valence_spin_splitting_coefficient_α_eV_Å": "under 0.05", "conduction_spin_splitting_meV": 0, "conduction_spin_splitting_coefficient_α_eV_Å": "under 0.05"}, "structure": {"cell": {"a": 5.605, "b": 6.443, "c": 5.193}, "sites": [["Mg", "4a", 0.0857, 0.1283, 0], ["Ga", "4a", 0.0879, 0.6137, 0.007], ["O", "4a", 0.0744, 0.131, 0.6138], ["N", "4a", 0.0921, 0.6186, 0.6375]], "relaxed_in": "r²SCAN", "starting_structure": "a calculated one from the Open Quantum Materials Database"}, "ground_state": {"method": "r²SCAN", "program": "dft", "energy_above_hull_meV_per_atom": 131, "magnetic_order": "none"}, "notes_on_the_results": {"notes": ["Without the coupling, neither edge is a threefold level that lies clear of the other bands, so no split-off energy is given.", "Spins at the valence edge: the band's two branches lie within 1 meV of each other. Near the zone-boundary point k = (0, 0.5, 0) they have no splitting that is linear in k, or one with a coefficient under 0.05 eV Å.", "Spins at the conduction edge: the band's two branches lie within 1 meV of each other. Near Γ they have no splitting that is linear in k, or one with a coefficient under 0.05 eV Å."]}, "run_times": {"this_property": ["r²SCAN+SOC single point with band energies (16 atoms, 48 k-points, with a search for the band edges over many further k-points): 37 s on 16 vCPUs (AMD EPYC)."]}}